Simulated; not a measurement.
{"material": "amorphous Ge₀.₈Ti₀.₂O₂ on Si", "family": "amorphous insulators on silicon, germanium and other cubic channels", "design": {"channel": "Si", "host": "Ge", "guest": "Ti", "share": 0.2, "nitrogen": 0}, "what": "one periodic stack of amorphous Ge₀.₈Ti₀.₂O₂ and Si(001), with two interfaces", "formula": "Ti8Ge32O96Si88", "method": "A stack is periodic, with two abrupt interfaces on Si(001), and has no native oxide, interlayer, hydrogen or fixed charge. The insulator has just enough extra anions to take the electrons of the faces' cut bonds. The insulator was melted and quenched between the faces by the learned potential PET-MAD, with every mass set to 25 u, under restraints that keep the channel whole, its back bonds free of anions, the anions apart and the film unpolarised. Then r²SCAN relaxed it for up to about eight steps at one k-point, with the channel's inner planes held, and lined up the two sides by the potentials at their atoms. The insulator's edges are medians over 6 cells of the glass alone, which PET-MAD quenched and r²SCAN relaxed. They are from PBE0 with 1/ε∞ of exact exchange, in one snapshot of PET-MAD's zero-point and 300 K vibrations. The channel's edges are HSE06's at r²SCAN's lattice, with the valence edge raised as spin–orbit coupling raises r²SCAN's. The code is our DFT code, but for the channel's lattice and spin–orbit shift and the glass's ε∞, which are VASP's.", "check_against_measurements": {"summary": "This method failed its check, against internal photoemission from one group on 12 channels and photoemission from seven groups on silicon. Between channels, a change in the insulator's conduction edge over the channel's valence edge was 0.68 eV off (root mean square), where 0.5 was allowed and predicting no change gives 0.70. A change of insulator was 0.69 eV off for electrons, against 0.64, and 0.87 for holes, against 0.92. Without silica, both were about twice as far off as predicting no change. Against internal photoemission, the conduction edges of insulators other than silica lay 0.5 eV too low on silicon, on average, and 0.5 eV too high on germanium. Barriers for holes were 0.7 eV too high on average, and Al₂O₃'s and HfO₂'s on silicon 0.9 to 2.3 eV too high. Nine of the alloy channels weren't compared, SiGe among them. The channel's gap, which the barrier for electrons subtracts, is unchecked, as are the density, the permittivity and the bonds.", "properties": {}}, "caveats": ["The potential feels no long-range field, and it sets where the ions near the interface end up, and so the interface's dipole. Melting eight pairs again in r²SCAN moved their mean barriers by up to 0.7 eV, and the standard errors leave that out.", "A stack has a gap if r²SCAN gives it over 0.3 eV at its one k-point. The others are averaged in, and the mean is unsound if they are the majority.", "By our own rule, a cell is partly crystallised if its cations' strongest Bragg peak is over half a perfect crystal's. Glassy ones have 0.15 to 0.4 of it, and some lie between.", "The hybrid's gaps of these glasses can miss those of real films by about 2 eV either way. Silica's is 9.9 eV against a measured 8.9 (Afanas'ev and Stesmans, 2000)."], "this_stack": {"electron_barrier_ev": 2.045, "hole_barrier_ev": 3.56, "r2scan_gap_at_one_k_point_ev": 0.051}, "mean_of_all_stacks": {"electron_barrier_ev": 1.458, "hole_barrier_ev": 4.144, "percent_with_a_gap": 60.0}, "partly_crystallised": false, "strongest_bragg_peak_of_the_cations": 0.233, "mean_atom_of_the_channel_faces": {"bonds_to_insulator_anions": 2.25, "bonds_to_insulator_cations": 0.0, "bonds_along_the_face": 0.125, "share_with_under_four_bonds": 0.0}, "largest_force_left_ev_angstrom": 1.136, "quench_ps": 13.8, "structure_from_learned_potential": {"lattice_angstrom": [[10.88, 0.0, 0.0], [0.0, 10.88, 0.0], [0.0, 0.0, 33.371]], "sites_fractional": [["Si", 0.0174, 0.019, 0.4016], ["Si", 0.2251, 0.229, 0.4084], ["Si", 0.9742, 0.4934, 0.4094], ["Si", 0.2825, 0.7649, 0.4061], ["Si", 0.476, 0.9806, 0.4025], ["Si", 0.7689, 0.2844, 0.4113], ["Si", 0.5253, 0.5616, 0.4189], ["Si", 0.6994, 0.7118, 0.4239], ["Si", 0.1241, 0.3843, 0.3697], ["Si", 0.372, 0.1307, 0.3653], ["Si", 0.1269, 0.8671, 0.3663], ["Si", 0.3869, 0.6256, 0.3634], ["Si", 0.6166, 0.3876, 0.3708], ["Si", 0.8685, 0.1348, 0.367], ["Si", 0.6326, 0.871, 0.3681], ["Si", 0.8612, 0.6369, 0.3703], ["Si", 0.0015, 0.2556, 0.327], ["Si", 0.2489, 0.9989, 0.3258], ["Si", 0.9954, 0.747, 0.3272], ["Si", 0.252, 0.501, 0.327], ["Si", 0.5032, 0.2557, 0.3274], ["Si", 0.75, 0.002, 0.3269], ["Si", 0.507, 0.7549, 0.3248], ["Si", 0.7477, 0.5023, 0.328], ["Si", 0.125, 0.125, 0.2853], ["Si", 0.375, 0.375, 0.2853], ["Si", 0.125, 0.625, 0.2853], ["Si", 0.375, 0.875, 0.2853], ["Si", 0.625, 0.125, 0.2853], ["Si", 0.875, 0.375, 0.2853], ["Si", 0.625, 0.625, 0.2853], ["Si", 0.875, 0.875, 0.2853], ["Si", 0.0, 0.0, 0.2445], ["Si", 0.25, 0.25, 0.2445], ["Si", 0.0, 0.5, 0.2445], ["Si", 0.25, 0.75, 0.2445], ["Si", 0.5, 0.0, 0.2445], ["Si", 0.75, 0.25, 0.2445], ["Si", 0.5, 0.5, 0.2445], ["Si", 0.75, 0.75, 0.2445], ["Si", 0.125, 0.375, 0.2038], ["Si", 0.375, 0.125, 0.2038], ["Si", 0.125, 0.875, 0.2038], ["Si", 0.375, 0.625, 0.2038], ["Si", 0.625, 0.375, 0.2038], ["Si", 0.875, 0.125, 0.2038], ["Si", 0.625, 0.875, 0.2038], ["Si", 0.875, 0.625, 0.2038], ["Si", 0.0, 0.25, 0.163], ["Si", 0.25, 0.0, 0.163], ["Si", 0.0, 0.75, 0.163], ["Si", 0.25, 0.5, 0.163], ["Si", 0.5, 0.25, 0.163], ["Si", 0.75, 0.0, 0.163], ["Si", 0.5, 0.75, 0.163], ["Si", 0.75, 0.5, 0.163], ["Si", 0.125, 0.125, 0.1223], ["Si", 0.375, 0.375, 0.1223], ["Si", 0.125, 0.625, 0.1223], ["Si", 0.375, 0.875, 0.1223], ["Si", 0.625, 0.125, 0.1223], ["Si", 0.875, 0.375, 0.1223], ["Si", 0.625, 0.625, 0.1223], ["Si", 0.875, 0.875, 0.1223], ["Si", 0.9998, 0.9985, 0.0798], ["Si", 0.2483, 0.2558, 0.0813], ["Si", 0.9986, 0.496, 0.0801], ["Si", 0.2581, 0.7484, 0.0818], ["Si", 0.4996, 0.9972, 0.0824], ["Si", 0.759, 0.2434, 0.0824], ["Si", 0.5011, 0.4976, 0.0825], ["Si", 0.7531, 0.7499, 0.0796], ["Si", 0.1313, 0.381, 0.0376], ["Si", 0.375, 0.1259, 0.0441], ["Si", 0.1518, 0.8921, 0.0438], ["Si", 0.3955, 0.636, 0.0416], ["Si", 0.623, 0.3606, 0.046], ["Si", 0.8817, 0.1279, 0.0374], ["Si", 0.6219, 0.8753, 0.0403], ["Si", 0.8654, 0.6086, 0.0378], ["Si", 0.0346, 0.2274, 0.9955], ["Si", 0.2472, 0.0256, 0.9982], ["Si", 0.9991, 0.6564, 0.9837], ["Si", 0.243, 0.5426, 0.0024], ["Si", 0.5166, 0.23, 0.0025], ["Si", 0.7231, 0.0279, 0.0002], ["Si", 0.5604, 0.7061, 0.9901], ["Si", 0.7209, 0.484, 0.0], ["O", 0.7408, 0.577, 0.676], ["O", 0.6584, 0.518, 0.828], ["O", 0.4227, 0.5181, 0.4501], ["Ge", 0.8039, 0.8169, 0.9494], ["Ge", 0.3967, 0.3252, 0.7541], ["O", 0.589, 0.5564, 0.9852], ["O", 0.2831, 0.3842, 0.7249], ["O", 0.4941, 0.462, 0.6827], ["O", 0.7353, 0.9002, 0.8399], ["O", 0.397, 0.531, 0.8467], ["O", 0.0213, 0.5551, 0.4516], ["Ge", 0.2766, 0.4324, 0.5535], ["O", 0.5773, 0.8999, 0.5118], ["O", 0.1218, 0.1206, 0.4129], ["Ti", 0.0592, 0.182, 0.6312], ["Ge", 0.6753, 0.2734, 0.5033], ["Ti", 0.9334, 0.4166, 0.9254], ["O", 0.7283, 0.235, 0.4553], ["Ti", 0.2168, 0.1821, 0.5021], ["O", 0.1723, 0.81, 0.5879], ["O", 0.531, 0.3, 0.8528], ["O", 0.9511, 0.9489, 0.5995], ["O", 0.8393, 0.7283, 0.6216], ["O", 0.839, 0.5441, 0.5174], ["Ti", 0.8105, 0.6181, 0.5661], ["O", 0.1813, 0.5008, 0.5895], ["Ge", 0.5452, 0.5133, 0.54], ["O", 0.7478, 0.7509, 0.906], ["O", 0.5018, 0.4258, 0.7757], ["O", 0.6888, 0.9766, 0.6025], ["Ti", 0.1304, 0.8259, 0.8669], ["O", 0.481, 0.2155, 0.7251], ["O", 0.0685, 0.8781, 0.511], ["O", 0.8239, 0.9915, 0.5095], ["Ti", 0.4899, 0.034, 0.4964], ["Ge", 0.6231, 0.5181, 0.7074], ["O", 0.2985, 0.4982, 0.9602], ["Ge", 0.52, 0.4428, 0.8276], ["O", 0.7867, 0.2685, 0.5406], ["O", 0.429, 0.8582, 0.7381], ["O", 0.9295, 0.7203, 0.7149], ["Ge", 0.1504, 0.7706, 0.5379], ["O", 0.9173, 0.412, 0.8118], ["O", 0.5339, 0.0834, 0.6667], ["Ge", 0.8243, 0.7816, 0.8602], ["O", 0.9552, 0.7895, 0.9655], ["O", 0.9928, 0.2168, 0.5829], ["Ti", 0.6535, 0.2272, 0.698], ["O", 0.5457, 0.0574, 0.8183], ["O", 0.1429, 0.6592, 0.9985], ["O", 0.4942, 0.639, 0.513], ["O", 0.2504, 0.2762, 0.5454], ["O", 0.3513, 0.2397, 0.7962], ["O", 0.2461, 0.8124, 0.9069], ["O", 0.6189, 0.1293, 0.9872], ["Ge", 0.8664, 0.0398, 0.7008], ["O", 0.9854, 0.2756, 0.9535], ["O", 0.2959, 0.7479, 0.5206], ["O", 0.2772, 0.0121, 0.7891], ["Ge", 0.3267, 0.4303, 0.6722], ["Ge", 0.2893, 0.9365, 0.7435], ["O", 0.777, 0.9731, 0.9576], ["Ge", 0.3939, 0.1432, 0.6836], ["O", 0.2545, 0.6942, 0.4473], ["Ge", 0.9952, 0.5361, 0.5024], ["O", 0.9711, 0.972, 0.734], ["O", 0.2832, 0.0441, 0.7042], ["O", 0.3375, 0.2623, 0.6551], ["Ge", 0.058, 0.4715, 0.6214], ["O", 0.452, 0.3016, 0.9665], ["Ge", 0.8145, 0.5043, 0.839], ["O", 0.7606, 0.7786, 0.4623], ["O", 0.9685, 0.8173, 0.8795], ["O", 0.0566, 0.1285, 0.5016], ["O", 0.3338, 0.9783, 0.9622], ["O", 0.1707, 0.0571, 0.6221], ["O", 0.794, 0.4202, 0.9649], ["O", 0.0425, 0.6474, 0.5372], ["Ge", 0.202, 0.1002, 0.8263], ["O", 0.363, 0.8893, 0.4152], ["O", 0.5245, 0.0449, 0.4434], ["O", 0.7071, 0.7464, 0.9846], ["Ge", 0.0984, 0.9142, 0.6186], ["Ti", 0.39, 0.8675, 0.9245], ["Ge", 0.0627, 0.37, 0.8323], ["Ge", 0.9252, 0.3302, 0.5549], ["O", 0.0892, 0.3383, 0.6475], ["O", 0.5236, 0.7816, 0.8113], ["O", 0.0137, 0.5811, 0.6554], ["O", 0.9968, 0.5541, 0.949], ["O", 0.2595, 0.2599, 0.4547], ["O", 0.3447, 0.6338, 0.7714], ["O", 0.6623, 0.5552, 0.5738], ["Ge", 0.0389, 0.8391, 0.7141], ["O", 0.3211, 0.1277, 0.8625], ["O", 0.9546, 0.1282, 0.6681], ["O", 0.0879, 0.8408, 0.6644], ["O", 0.1245, 0.9799, 0.8499], ["O", 0.3234, 0.0551, 0.5046], ["O", 0.6031, 0.4139, 0.5033], ["Ge", 0.8123, 0.8972, 0.6208], ["O", 0.8831, 0.3786, 0.4198], ["O", 0.1387, 0.1209, 0.986], ["O", 0.1873, 0.7066, 0.834], ["O", 0.7785, 0.7706, 0.5478], ["Ge", 0.4756, 0.7257, 0.7641], ["Ge", 0.4475, 0.175, 0.8338], ["Ge", 0.7304, 0.8595, 0.5075], ["O", 0.2507, 0.507, 0.5078], ["O", 0.5926, 0.6479, 0.7388], ["Ge", 0.3472, 0.625, 0.4871], ["O", 0.0941, 0.2161, 0.8181], ["O", 0.8112, 0.9126, 0.6736], ["O", 0.0506, 0.3905, 0.8839], ["Ge", 0.4405, 0.4435, 0.9364], ["O", 0.8159, 0.4606, 0.8888], ["O", 0.4965, 0.9086, 0.8845], ["Ge", 0.5735, 0.9101, 0.8381], ["Ge", 0.274, 0.5842, 0.8157], ["O", 0.0249, 0.3823, 0.5167], ["O", 0.9203, 0.4616, 0.5893], ["O", 0.9591, 0.9629, 0.442], ["Ge", 0.8766, 0.6551, 0.6698], ["O", 0.7548, 0.1221, 0.7253], ["O", 0.5446, 0.7176, 0.4237], ["O", 0.7083, 0.2237, 0.6482], ["O", 0.4735, 0.7531, 0.9542], ["O", 0.5668, 0.1641, 0.5165], ["Ge", 0.9764, 0.9929, 0.4932], ["O", 0.8539, 0.6586, 0.8288], ["O", 0.4292, 0.4475, 0.5695], ["Ge", 0.603, 0.1261, 0.6138], ["O", 0.1728, 0.8245, 0.742], ["O", 0.6804, 0.5572, 0.4275], ["O", 0.6897, 0.3767, 0.7215], ["O", 0.1767, 0.4593, 0.8085]]}, "structure_after_r2scan": {"lattice_angstrom": [[10.88, 0.0, 0.0], [0.0, 10.88, 0.0], [0.0, 0.0, 33.371]], "sites_fractional": [["Si", 0.0155, 0.0137, 0.4027], ["Si", 0.2196, 0.2274, 0.408], ["Si", 0.9651, 0.4943, 0.4075], ["Si", 0.2646, 0.7698, 0.4043], ["Si", 0.4624, 0.9822, 0.4023], ["Si", 0.7606, 0.2856, 0.4105], ["Si", 0.4925, 0.5965, 0.4214], ["Si", 0.6649, 0.7392, 0.4237], ["Si", 0.1183, 0.383, 0.3703], ["Si", 0.367, 0.1341, 0.365], ["Si", 0.1177, 0.869, 0.3631], ["Si", 0.3782, 0.6282, 0.363], ["Si", 0.6238, 0.3787, 0.3649], ["Si", 0.8651, 0.1327, 0.3686], ["Si", 0.6223, 0.8748, 0.369], ["Si", 0.8607, 0.6387, 0.3684], ["Si", 0.9984, 0.2529, 0.3274], ["Si", 0.2476, 0.9995, 0.3253], ["Si", 0.9929, 0.7431, 0.3252], ["Si", 0.2478, 0.4975, 0.327], ["Si", 0.4995, 0.2521, 0.3259], ["Si", 0.7487, 0.9997, 0.3277], ["Si", 0.5042, 0.753, 0.325], ["Si", 0.7514, 0.5047, 0.3266], ["Si", 0.125, 0.125, 0.2853], ["Si", 0.375, 0.375, 0.2853], ["Si", 0.125, 0.625, 0.2853], ["Si", 0.375, 0.875, 0.2853], ["Si", 0.625, 0.125, 0.2853], ["Si", 0.875, 0.375, 0.2853], ["Si", 0.625, 0.625, 0.2853], ["Si", 0.875, 0.875, 0.2853], ["Si", 0.0, 0.0, 0.2445], ["Si", 0.25, 0.25, 0.2445], ["Si", 0.0, 0.5, 0.2445], ["Si", 0.25, 0.75, 0.2445], ["Si", 0.5, 0.0, 0.2445], ["Si", 0.75, 0.25, 0.2445], ["Si", 0.5, 0.5, 0.2445], ["Si", 0.75, 0.75, 0.2445], ["Si", 0.125, 0.375, 0.2038], ["Si", 0.375, 0.125, 0.2038], ["Si", 0.125, 0.875, 0.2038], ["Si", 0.375, 0.625, 0.2038], ["Si", 0.625, 0.375, 0.2038], ["Si", 0.875, 0.125, 0.2038], ["Si", 0.625, 0.875, 0.2038], ["Si", 0.875, 0.625, 0.2038], ["Si", 0.0, 0.25, 0.163], ["Si", 0.25, 0.0, 0.163], ["Si", 0.0, 0.75, 0.163], ["Si", 0.25, 0.5, 0.163], ["Si", 0.5, 0.25, 0.163], ["Si", 0.75, 0.0, 0.163], ["Si", 0.5, 0.75, 0.163], ["Si", 0.75, 0.5, 0.163], ["Si", 0.125, 0.125, 0.1223], ["Si", 0.375, 0.375, 0.1223], ["Si", 0.125, 0.625, 0.1223], ["Si", 0.375, 0.875, 0.1223], ["Si", 0.625, 0.125, 0.1223], ["Si", 0.875, 0.375, 0.1223], ["Si", 0.625, 0.625, 0.1223], ["Si", 0.875, 0.875, 0.1223], ["Si", 0.001, 0.9988, 0.0802], ["Si", 0.2535, 0.2492, 0.0816], ["Si", 0.0044, 0.4896, 0.0807], ["Si", 0.2572, 0.7492, 0.0812], ["Si", 0.5036, 0.982, 0.0784], ["Si", 0.7583, 0.2449, 0.0824], ["Si", 0.502, 0.4961, 0.0831], ["Si", 0.7645, 0.739, 0.0811], ["Si", 0.1388, 0.3772, 0.038], ["Si", 0.3753, 0.1144, 0.0437], ["Si", 0.1426, 0.8848, 0.0431], ["Si", 0.3938, 0.6298, 0.0415], ["Si", 0.6174, 0.358, 0.0461], ["Si", 0.8912, 0.1367, 0.0379], ["Si", 0.6635, 0.8718, 0.0378], ["Si", 0.869, 0.5965, 0.039], ["Si", 0.0434, 0.228, 0.9962], ["Si", 0.2439, 0.0165, 0.9993], ["Si", 0.9924, 0.6457, 0.9837], ["Si", 0.2421, 0.5344, 0.0009], ["Si", 0.5135, 0.223, 0.0042], ["Si", 0.7384, 0.0415, 0.0005], ["Si", 0.5336, 0.6778, 0.9886], ["Si", 0.7248, 0.4743, 0.0018], ["O", 0.7059, 0.5665, 0.6737], ["O", 0.6358, 0.4863, 0.8328], ["O", 0.3991, 0.5274, 0.4504], ["Ge", 0.7897, 0.8155, 0.9553], ["Ge", 0.375, 0.2957, 0.7549], ["O", 0.6097, 0.5533, 0.9787], ["O", 0.2595, 0.3594, 0.7279], ["O", 0.4475, 0.4778, 0.681], ["O", 0.7088, 0.8555, 0.8438], ["O", 0.3726, 0.4939, 0.8465], ["O", 0.0089, 0.557, 0.4498], ["Ge", 0.2515, 0.4328, 0.552], ["O", 0.5653, 0.9079, 0.5147], ["O", 0.122, 0.114, 0.4127], ["Ti", 0.0194, 0.1603, 0.6253], ["Ge", 0.6486, 0.2825, 0.4999], ["Ti", 0.9257, 0.4033, 0.927], ["O", 0.7079, 0.2384, 0.4533], ["Ti", 0.2033, 0.1811, 0.5003], ["O", 0.1457, 0.7878, 0.5906], ["O", 0.5107, 0.2655, 0.8539], ["O", 0.9276, 0.9436, 0.6022], ["O", 0.8196, 0.7143, 0.6203], ["O", 0.8176, 0.5431, 0.5137], ["Ti", 0.7913, 0.6145, 0.5624], ["O", 0.1556, 0.5018, 0.5878], ["Ge", 0.5202, 0.5162, 0.538], ["O", 0.7276, 0.731, 0.9167], ["O", 0.4864, 0.3922, 0.7761], ["O", 0.6647, 0.9546, 0.6003], ["Ti", 0.1045, 0.7965, 0.867], ["O", 0.4535, 0.1854, 0.7248], ["O", 0.0538, 0.9062, 0.5243], ["O", 0.8104, 0.9974, 0.5062], ["Ti", 0.4723, 0.0353, 0.4969], ["Ge", 0.5868, 0.5033, 0.7039], ["O", 0.3, 0.4869, 0.9592], ["Ge", 0.4986, 0.4081, 0.8281], ["O", 0.7547, 0.2789, 0.5384], ["O", 0.4023, 0.8286, 0.7379], ["O", 0.8996, 0.7012, 0.7134], ["Ge", 0.1248, 0.7715, 0.539], ["O", 0.89, 0.377, 0.8145], ["O", 0.5089, 0.0694, 0.6637], ["Ge", 0.8007, 0.7478, 0.8684], ["O", 0.9372, 0.7843, 0.9724], ["O", 0.9538, 0.199, 0.5765], ["Ti", 0.6255, 0.1998, 0.6935], ["O", 0.5295, 0.0259, 0.8183], ["O", 0.1405, 0.6472, 0.9936], ["O", 0.4633, 0.6452, 0.5148], ["O", 0.2248, 0.277, 0.544], ["O", 0.3307, 0.2171, 0.7989], ["O", 0.2188, 0.8027, 0.9077], ["O", 0.6208, 0.1269, 0.9892], ["Ge", 0.8434, 0.024, 0.7], ["O", 0.9971, 0.2704, 0.953], ["O", 0.2664, 0.7585, 0.5181], ["O", 0.2527, 0.0055, 0.7811], ["Ge", 0.2874, 0.4136, 0.6747], ["Ge", 0.2633, 0.9091, 0.7397], ["O", 0.7755, 0.9732, 0.9576], ["Ge", 0.3664, 0.122, 0.682], ["O", 0.2316, 0.7012, 0.4453], ["Ge", 0.9762, 0.5356, 0.5], ["O", 0.9441, 0.9526, 0.7339], ["O", 0.2633, 0.0075, 0.6978], ["O", 0.3146, 0.2471, 0.656], ["Ge", 0.0341, 0.4595, 0.6189], ["O", 0.4484, 0.2891, 0.9668], ["Ge", 0.7899, 0.4625, 0.845], ["O", 0.744, 0.7862, 0.4618], ["O", 0.943, 0.8026, 0.8838], ["O", 0.041, 0.1367, 0.4958], ["O", 0.3272, 0.9663, 0.9622], ["O", 0.1437, 0.0461, 0.6194], ["O", 0.8035, 0.3962, 0.9712], ["O", 0.0121, 0.6552, 0.5336], ["Ge", 0.181, 0.0698, 0.8233], ["O", 0.344, 0.895, 0.4118], ["O", 0.5105, 0.0396, 0.4443], ["O", 0.6611, 0.7761, 0.9949], ["Ge", 0.0761, 0.9003, 0.6192], ["Ti", 0.3657, 0.8505, 0.9245], ["Ge", 0.0403, 0.3432, 0.8329], ["Ge", 0.9001, 0.3256, 0.5513], ["O", 0.0617, 0.3154, 0.6387], ["O", 0.4912, 0.7529, 0.8123], ["O", 0.9819, 0.555, 0.6563], ["O", 0.9748, 0.557, 0.9455], ["O", 0.2572, 0.2581, 0.4541], ["O", 0.3171, 0.6062, 0.7727], ["O", 0.6417, 0.5551, 0.5704], ["Ge", 0.0097, 0.8189, 0.7138], ["O", 0.3003, 0.0833, 0.8603], ["O", 0.9331, 0.1146, 0.6686], ["O", 0.0632, 0.8271, 0.6648], ["O", 0.1062, 0.9378, 0.8413], ["O", 0.3059, 0.0518, 0.505], ["O", 0.5777, 0.424, 0.499], ["Ge", 0.7889, 0.8811, 0.6204], ["O", 0.8687, 0.3845, 0.4199], ["O", 0.143, 0.1182, 0.9861], ["O", 0.1631, 0.6667, 0.8392], ["O", 0.7675, 0.7721, 0.5464], ["Ge", 0.4478, 0.6973, 0.7644], ["Ge", 0.4277, 0.1413, 0.8339], ["Ge", 0.7167, 0.8654, 0.5075], ["O", 0.2215, 0.514, 0.5073], ["O", 0.5692, 0.621, 0.7413], ["Ge", 0.3195, 0.6325, 0.4869], ["O", 0.0707, 0.1864, 0.8227], ["O", 0.7844, 0.8983, 0.6729], ["O", 0.0357, 0.3844, 0.8832], ["Ge", 0.4292, 0.4178, 0.9329], ["O", 0.7909, 0.408, 0.8937], ["O", 0.474, 0.885, 0.8852], ["Ge", 0.5495, 0.8778, 0.8385], ["Ge", 0.2492, 0.5504, 0.8164], ["O", 0.0019, 0.3813, 0.5143], ["O", 0.8981, 0.4562, 0.5859], ["O", 0.9716, 0.9452, 0.4434], ["Ge", 0.8468, 0.636, 0.6684], ["O", 0.7291, 0.1059, 0.7237], ["O", 0.5142, 0.7425, 0.4364], ["O", 0.6888, 0.1953, 0.6444], ["O", 0.4518, 0.7317, 0.9531], ["O", 0.5387, 0.1754, 0.5138], ["Ge", 0.9662, 0.996, 0.4934], ["O", 0.8392, 0.617, 0.8421], ["O", 0.4056, 0.445, 0.5668], ["Ge", 0.5812, 0.1039, 0.6101], ["O", 0.144, 0.8004, 0.7417], ["O", 0.6464, 0.5844, 0.418], ["O", 0.6469, 0.3559, 0.713], ["O", 0.15, 0.4289, 0.8062]]}, "definitions": "The barrier for holes is the channel's valence edge less the insulator's, and that for electrons is the insulator's conduction edge less the channel's. By our own rule, the glass's valence edge passes over one filled level for every 20 anions, which in oxides usually puts it 0.2 to 0.7 eV under the highest, and with nitrogen can put it further. Its conduction edge passes over up to as many empty levels that are spread over fewer than ten atoms.", "run_times": ["r²SCAN and HSE06 on the channel's crystal in our DFT code (8 atoms): 26 s on 16 vCPUs (Intel Xeon).", "melt, quench and vibrations of the glass with PET-MAD, 6 runs (105 atoms): 831 to 1,770 s each on 4 vCPUs (Intel Xeon).", "r²SCAN relaxation of the glass in our DFT code, 6 runs (105 atoms): 227 to 705 s each on 16 vCPUs (Intel Xeon).", "levels of the glass in our DFT code, once with HSE06 and twice with dielectric-dependent PBE0, 6 runs (105 atoms): 500 to 830 s each on 16 vCPUs (AMD EPYC, Intel Xeon).", "melt and quench of the insulator on the channel with PET-MAD, 10 runs (224 atoms): 664 to 1,616 s each on 16 vCPUs (AMD EPYC, Intel Xeon).", "r²SCAN relaxation of the stack in our DFT code, 10 runs (224 atoms): 212 to 462 s each on 16 vCPUs (Intel Xeon)."]}